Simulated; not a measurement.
{"formula": "Pd3Au4In", "space_group": "Immm", "property": "electric field gradients and quadrupole couplings", "method": {"name": "r²SCAN", "program": "our DFT code", "known_error": "These runs use's own PAW data, which differ from the ground state's."}, "notes": ["The gradients are for atoms at rest. Vzz is the tensor's principal value of largest size. A coupling is the size of eQVzz/h, for the isotope's tabulated quadrupole moment Q (Stone, IAEA, INDC(NDS)-0833, 2021). A site's number counts its element's sites in the structure's order.", "Spin–orbit coupling is left out, which can move the gradients at and beside Au and In. In our tests it moved some heavy elements' by next to nothing, and Bi's in Bi₂Se₃ by over half."], "caution": "Some of these results are doubtful; see the notes after them.", "structure": {"cell": {"a": 3.963, "b": 4.165, "c": 16.231}, "sites": [["Pd", "2a", 0, 0, 0], ["Pd", "4j", 0.5, 0, 0.3775], ["Au", "4i", 0, 0, 0.2489], ["Au", "4j", 0.5, 0, 0.1244], ["In", "2c", 0.5, 0.5, 0]], "relaxed_in": "r²SCAN", "starting_structure": "a calculated one from the Alexandria database"}, "values": {"sites": {"Pd1": {"Vzz_1e21_V_per_m2": -6.2, "asymmetry": 0.28, "isotope": "105Pd", "quadrupole_coupling_size_MHz": 99.0, "highest_NQR_line_MHz": 29.3}, "Pd2": {"Vzz_1e21_V_per_m2": -3.18, "asymmetry": 0.22, "isotope": "105Pd", "quadrupole_coupling_size_MHz": 50.7, "highest_NQR_line_MHz": 15.1}, "Au1": {"Vzz_1e21_V_per_m2": -1.16, "asymmetry": 0.89, "Vzz_axis": "along a", "isotope": "197Au", "quadrupole_coupling_size_MHz": 15.4, "highest_NQR_line_MHz": 8.64}, "Au2": {"Vzz_1e21_V_per_m2": -7.99, "asymmetry": 0.16, "Vzz_axis": "along a", "isotope": "197Au", "quadrupole_coupling_size_MHz": 106, "highest_NQR_line_MHz": 53.1}, "In": {"Vzz_1e21_V_per_m2": 3.72, "asymmetry": 0.42, "isotope": "115In", "quadrupole_coupling_size_MHz": 69.5, "highest_NQR_line_MHz": 11.4}}}, "ground_state": {"method": "r²SCAN", "program": "our DFT code", "energy_above_hull_meV_per_atom": 15, "magnetic_order": "none"}, "notes_on_the_results": {"notes": ["At Au1, a coarser mesh of k-points changes the gradient by 7%.", "By Löwdin's projections in our DFT code, Au1's d orbitals hold 9.76 electrons, and dxy + dx²−y² − (dxz + dyz)/2 − dz² is 0.00, with z along the axis of Vzz; Au2's d orbitals hold 9.72 electrons, and dxy + dx²−y² − (dxz + dyz)/2 − dz² is −0.02, with z along the axis of Vzz. These counts move charge from anions to cations, so they compare only between sites with like neighbours, and to about 0.03 electron. A positive imbalance makes Vzz more positive, but uneven p orbitals, which aren't counted, often outweigh it.", "The gradient at Pd1 and Pd2 is what is left of large parts that cancel. In our repeats of gradients over 0.3 × 10²¹ V/m² that passed our other checks, our DFT code's and VASP's sizes differed by over a quarter at 3 of 36 sites of Pd.", "The gradient at Au1 and Au2 is less sure than the known error says. Those of linear gold(I) were 11 to 38% too small, and those of square-planar gold(III) up to 1.9 mm/s off, most of all where the measured one is near zero.", "At Pd1, Pd2 and In, a coarser mesh of k-points may change the gradient by up to a quarter, or by 0.04 × 10²¹ V/m² where it is small.", "Where the asymmetry is near 1, Vzz's sign and axis say little.", "The remaining notes are on the crystal's structure and ground state.", "The crystal's relaxation moved far from the starting structure."]}, "run_times": {"this_property": ["Our DFT code, r²SCAN single point with electric field gradients (8 atoms, 3,087 k-points): 88 s on 4 vCPUs (Intel Xeon).", "Our DFT code, r²SCAN single point with electric field gradients on a coarser k-mesh as a check (8 atoms, 1,600 k-points): 75 s on 4 vCPUs (Intel Xeon).", "Our DFT code, r²SCAN single point (8 atoms, 675 k-points): 31 s on 4 vCPUs (AMD EPYC).", "Together these used 13 vCPU-minutes."]}}